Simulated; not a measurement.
{"material": "perovskite SrHfO₃ with 1 Bi for Sr and 1 Li for Sr in 8 formula units, in the lowest arrangement found, stress-free", "wanted": "its permittivity, soft modes and gap, as a capacitor's dielectric", "series": ["perovskite SrMO₃ with 1 Bi for Sr and 1 Li for Sr in 8 formula units, in the lowest arrangement found, stress-free: M changes", "perovskite SrHfO₃ with 1 M for Sr and 1 Li for Sr in 8 formula units, in the lowest arrangement found, stress-free: M changes", "perovskite SrHfO₃ with 1 Bi for Sr and 1 M for Sr in 8 formula units, in the lowest arrangement found, stress-free: M changes", "perovskite SrHfO₃ with 1 Bi for Sr in 8 formula units, made neutral, in the lowest arrangement found, stress-free: what makes it neutral changes", "perovskite AHfO₃ with 1 Bi for A and 1 Li for A in 8 formula units, in the lowest arrangement found, stress-free: A changes"], "method": "Plane-wave PAW DFT in VASP 6.6.1 (a patched build, r10), at 0 K and without spin, in a neutral periodic cell, Sr₆BiLiHf₈O₂₄. It has a cutoff of 600 eV, mostly the GW potentials, a correction for Pulay stress, and 8 k-points, moved a quarter of a step off Γ. The learned potential PET-MAD relaxed all 3 distinct arrangements of the added and missing atoms. It then searched for distortions from 40 shaken starts, and PBEsol relaxed its lowest 3 minima and went on from the lowest. Each functional relaxed the atoms and the lattice itself, and went on downhill wherever a vibration at Γ was unstable, alone or with a strain, whose stiffness was taken from the learned potential. So only distortions with this cell's period were tried. Force constants are by central differences: along all 117 directions in PBEsol, and along the soft and polar ones (23 in r²SCAN+rVV10 and 22 in the LDA) in the others, with PBEsol's between the rest. Optical permittivities and Born charges are by perturbation theory, which VASP doesn't have for meta-GGAs. So each permittivity that is labelled r²SCAN+rVV10 has that functional's structure and forces, but PBEsol's optical part and Born charges on that structure. For fields of 1 MV/cm, the atoms are relaxed at fixed strain under the field's forces on their zero-field Born charges, with the symmetry that the field leaves. Gaps are on a finer mesh through Γ. A hybrid's is for the r²SCAN+rVV10 structure, as PBEsol's gap there plus the hybrid's change from it on a coarse mesh. The dielectric-dependent hybrid is PBE0 with its share of exact exchange set to 1 over PBEsol's mean optical permittivity there.", "definitions": "Permittivities are relative and at fixed strain, for one domain with classical ions at 0 K, and have no part from moving walls, hopping defects or carriers. a, b and c are the conventional axes of the ideal perovskite structure, as this cell deforms them. Where it shears them, values along a, b and c are along the three perpendicular directions that lie nearest to them. A mean is a third of the trace. A numerical range is for every force constant being 0.1 eV/Å² stiffer or softer, and a permittivity is given as over a value where a direction that carries a dipole is too flat to resolve. The permittivity between two fields is the change in electric displacement over the change in field, each applied to the relaxed cell. An axis's soft mode is the lowest transverse vibration that gives at least a tenth of the ions' permittivity along it, or else the one that gives most. Where several give about a tenth, a slight change in the forces can change which that is. A negative frequency is an imaginary one. A polar distortion is one that allows a polarisation which the ions on their ideal sites wouldn't, and may be only a dopant's off-centring. Shifts are from the nearest ideal sites, less the anions' mean shift. Their polarisation has no part from the electrons, and includes that of the atoms that move around a dopant or vacancy, which isn't ferroelectricity. Space groups hold within 0.012 Å, and coordinations are Hoppe's effective ones. A cell's framework is the bonds of the cations on Hf's sites, up to 1.3 times each one's mean length. The cell counts as its phase while it keeps most of the ideal framework's bonds, gains few others, and keeps roughly its shape, so it may be tilted, distorted, or rebuilt around a dopant.", "known_errors": ["Against measurements, where the first method is judged by marks that were set beforehand. In these checks alone, a cell with any polar distortion counts as having a 1/ε of 0, since none of the measured crystals is ferroelectric.", "1/ε of zirconates, hafnates, scandates and like perovskites at room temperature, in r²SCAN+rVV10, PBEsol and the LDA: 22 values are off by a mean 10%, 13% and 11%, or with signs −2.5%, −8% and −2.3% (mark 20%). That passes.", "1/ε between undoped oxides or their axes, in r²SCAN+rVV10, PBEsol and the LDA: 20 changes are off by 23%, 24% and 26% of their mean size (mark 50%); the sign is right in 20, 20 and 20 of 20 (mark 80%). That passes. Scored again afterwards, with each polar cell's own permittivity: 20 changes are off by 24%, 26% and 26% of their mean size; the sign is right in 20, 19 and 20 of 20.", "1/ε with doping or alloying, in rutile, perovskites and MgO, where Al in rutile has only a sign, in r²SCAN+rVV10, PBEsol and the LDA: 7 changes are off by 132%, 122% and 136% of their mean size (mark 50%); the sign is right in 8, 5 and 7 of 10 (mark 80%). That misses. Scored again afterwards, with each polar cell's own permittivity: 7 changes are off by 62%, 72% and 63% of their mean size; the sign is right in 8, 6 and 7 of 10.", "The permittivity in a field has no check against measurements for such oxides.", "Undoped oxides' soft modes at room temperature, in r²SCAN+rVV10, PBEsol and the LDA: 11 values are off by a mean 17%, 27% and 15%, or with signs −14%, −27% and −9% (mark 15%). That misses.", "Undoped oxides' lattice constants at room temperature, in r²SCAN+rVV10, PBEsol and the LDA: 12 values are off by a mean 0.2%, 0.3% and 1.2%, or with signs −0.2%, −0.3% and −1.2% (mark 0.5%). That passes.", "Undoped oxides' optical permittivity, which for the first method is PBEsol's on its structure, in r²SCAN+rVV10, PBEsol and the LDA: 7 values are off by a mean 15%, 16% and 15%, or with signs 15%, 16% and 15% (mark 10%). That misses.", "Undoped oxides' gaps, mostly optical ones, in HSE06, the dielectric-dependent hybrid, r²SCAN+rVV10, PBEsol and the LDA: 18 values are off by a mean 8%, 6%, 29%, 42% and 40%, or with signs −2.6%, 3.0%, −29%, −42% and −40% (mark 10%); 11 changes are off by 38%, 20%, 38%, 48% and 43% of their mean size (mark 50%); the sign is right in 10, 11, 10, 9 and 10 of 11 (mark 80%). That passes.", "A ferroelectric cell's permittivity is that of one frozen domain. So a dopant or strain that makes it more polar can lower it here, and yet raise it at room temperature, by bringing the Curie point nearer. No such permittivity has a check against measurements.", "A finer k-mesh moved a soft mode's force constant by up to 0.1 eV/Å² in rutile, anatase and SrTiO₃, which is about 3% of a permittivity of 100, and 30% of one of 1,000. Equivalent axes can differ by as much. Four cases were repeated whole on finer meshes, which moved their gaps by under 1%.", "In the first 63 repeats in Quantum ESPRESSO, with other potentials, PBEsol's 1/ε differed by a median 3%. Soft crystals differed more: KTaO₃'s permittivity was about 330 here and 2,500 there, and BaO's 109 and 75.", "A doped cell is one arrangement, and not an average over them. So the arrangement, and the cell's shape, can decide the sign of a change, and of a trend with the share.", "The learned potential slightly favours polar forms. Of the first 135 cells that were searched again from another seed, two ended lower, by 1 and 4 meV per formula unit. "], "doubts": ["Some of these results are doubtful; see the notes after them."], "static_permittivity_along_a_b_c": {"r²SCAN+rVV10": [25.7, 68.1, 34.9], "PBEsol": [28.5, 75.1, 40.3], "LDA": [27.4, 93.0, 50.9]}, "mean_static_permittivity": {"r²SCAN+rVV10": 42.9, "PBEsol": 47.9, "LDA": 57.1}, "optical_permittivity_along_a_b_c": {"PBEsol on the r²SCAN+rVV10 structure": [4.55, 4.58, 4.6], "PBEsol": [4.56, 4.59, 4.61], "LDA": [4.59, 4.62, 4.66]}, "along b (the most polarisable axis in PBEsol)": {"static_permittivity's_numerical_range": {"r²SCAN+rVV10": [56.5, 90.5], "PBEsol": [61.9, 101], "LDA": [71.0, 150]}, "permittivity_between_fields_of_±1_MV_per_cm": {"r²SCAN+rVV10": 99.0, "PBEsol": 97.9, "LDA": 84.1}, "polarisation_gained_in_each_field_uC_per_cm2": {"r²SCAN+rVV10": [8.68, 8.68], "PBEsol": [8.58, 8.58], "LDA": [7.35, 7.35]}, "energy_stored_in_each_field_J_per_cm3": {"r²SCAN+rVV10": [2.76, 2.76], "PBEsol": [3.5, 3.5], "LDA": [2.87, 2.87]}}, "soft_mode_along_a_b_c_per_cm": {"r²SCAN+rVV10": [237, 31, 68], "PBEsol": [182, 30, 61], "LDA": [189, 26, 48]}, "its_share_of_the_ions'_permittivity": {"r²SCAN+rVV10": [0.11, 0.66, 0.15], "PBEsol": [0.12, 0.65, 0.24], "LDA": [0.15, 0.74, 0.22]}, "the_cell's_lowest_and_highest_optical_vibration_per_cm": {"PBEsol": [30, 810]}, "gap_eV": {"r²SCAN+rVV10": 4.52, "PBEsol": 3.98, "LDA": 3.93, "HSE06": 5.48, "dielectric-dependent hybrid": 5.95}, "dielectric-dependent_hybrid's_share_of_exact_exchange": 0.218, "space_group": {"r²SCAN+rVV10": "Pm, with a polar distortion", "PBEsol": "Pm, with a polar distortion", "LDA": "Pm, with a polar distortion"}, "a_b_c_A": {"r²SCAN+rVV10": [4.057, 4.087, 4.05], "PBEsol": [4.055, 4.079, 4.048], "LDA": [4.02, 4.042, 4.012]}, "angles_deg": {"r²SCAN+rVV10": [90.0, 89.4, 90.0], "PBEsol": [90.0, 89.3, 90.0], "LDA": [90.0, 89.2, 90.0]}, "volume_per_formula_unit_A3": {"r²SCAN+rVV10": 67.15, "PBEsol": 66.97, "LDA": 65.19}, "mean_polar_shift_of_Hf_along_a_b_c_A": {"r²SCAN+rVV10": [0.03, 0.0, 0.054], "PBEsol": [0.033, 0.0, 0.054], "LDA": [0.037, 0.0, 0.048]}, "polarisation_of_the_ions'_shifts_by_formal_charges_uC_per_cm2": {"r²SCAN+rVV10": 15.0, "PBEsol": 15.2, "LDA": 14.6}, "mean_angle_at_the_anions_that_join_octahedra_deg": {"r²SCAN+rVV10": 155.3, "PBEsol": 154.5, "LDA": 153.5}, "what_explains_them_in_r²SCAN+rVV10": {"by_element": {"Sr": {"mean_bond_A": 2.664, "shortest_bond_A": 2.467, "coordination": 8.1, "largest_shift_A": 0.25, "mean_PBEsol_born_charge_along_a_b_c_e": [2.57, 2.58, 2.44]}, "Bi": {"mean_bond_A": 2.397, "shortest_bond_A": 2.23, "coordination": 5.3, "largest_shift_A": 0.43, "mean_PBEsol_born_charge_along_a_b_c_e": [3.77, 4.6, 4.28]}, "Li": {"mean_bond_A": 2.016, "shortest_bond_A": 1.977, "coordination": 2.8, "largest_shift_A": 0.89, "mean_PBEsol_born_charge_along_a_b_c_e": [1.08, 1.19, 1.18]}, "Hf": {"mean_bond_A": 2.078, "shortest_bond_A": 2.022, "coordination": 5.9, "largest_shift_A": 0.1, "mean_PBEsol_born_charge_along_a_b_c_e": [5.61, 5.55, 5.75]}, "O": {"largest_shift_A": 0.5, "mean_PBEsol_born_charge_along_a_b_c_e": [-2.72, -2.74, -2.75]}}, "framework's_bonds": {"ideal": 48, "lost": 0, "new": 0}, "valence_edge": {"over_the_mean_potential_at_the_oxygen_cores_eV": 121.82, "elements'_shares": {"O": 0.86, "Bi": 0.1}}, "conduction_edge": {"over_the_mean_potential_at_the_oxygen_cores_eV": 126.34, "elements'_shares": {"Hf": 0.8, "Sr": 0.12, "O": 0.07}}}, "changes": {"from": "perovskite SrHfO₃, stress-free", "1000 over the mean static permittivity": {"r²SCAN+rVV10": -13.1, "PBEsol": -12.4, "LDA": -18.5, "methods_agree_on_the_sign": "yes"}, "the permittivity between fields of ±1 MV/cm along the most polarisable axis": {"r²SCAN+rVV10": 70.9, "PBEsol": 66.5, "LDA": 54.9, "methods_agree_on_the_sign": "yes"}, "the gap, in eV": {"r²SCAN+rVV10": -0.26, "PBEsol": -0.2, "LDA": -0.21, "HSE06": -0.38, "dielectric-dependent hybrid": -0.44, "methods_agree_on_the_sign": "yes"}}, "r²SCAN+rVV10_structure": {"cell_A": [[8.113, 0.0, 0.041], [0.0, 8.174, 0.0], [0.041, 0.0, 8.101]], "fractional_positions": {"Sr": "0.0141 0.0000 0.0197; 0.9983 0.5000 0.9988; 0.9848 0.5000 0.4903; 0.5206 0.0000 0.0137; 0.5029 0.0000 0.5167; 0.4811 0.5000 0.4757", "Bi": "0.0129 0.0000 0.5441", "Li": "0.5576 0.5000 0.0844", "Hf": "0.2524 0.2509 0.2453; 0.2552 0.2551 0.7512; 0.2524 0.7491 0.2453; 0.2552 0.7449 0.7512; 0.7492 0.2478 0.2528; 0.7450 0.2552 0.7529; 0.7492 0.7522 0.2528; 0.7450 0.7448 0.7529", "O": "0.1957 0.2629 0.9952; 0.9978 0.2143 0.2882; 0.2859 0.0000 0.2143; 0.2927 0.2278 0.4955; 0.9986 0.2600 0.6943; 0.2009 0.0000 0.7511; 0.1957 0.7371 0.9952; 0.9978 0.7857 0.2882; 0.2087 0.5000 0.2749; 0.2927 0.7722 0.4955; 0.9986 0.7400 0.6943; 0.2635 0.5000 0.7166; 0.7849 0.2076 0.9985; 0.5001 0.2975 0.2054; 0.6980 0.0000 0.2763; 0.7073 0.2908 0.5003; 0.4990 0.2006 0.7773; 0.7824 0.0000 0.6963; 0.7849 0.7924 0.9985; 0.5001 0.7025 0.2054; 0.7855 0.5000 0.2185; 0.7073 0.7092 0.5003; 0.4990 0.7994 0.7773; 0.7469 0.5000 0.7950"}}, "notes_on_the_results": {"doubts": ["In r²SCAN+rVV10, PBEsol and the LDA a vibration that carries a dipole is so soft that the static permittivity along b (the most polarisable axis in PBEsol) is uncertain by more than 20%.", "In r²SCAN+rVV10 and PBEsol a field of 1 MV/cm seems to switch the cell to another polarisation or form, which may even lie slightly lower, so the permittivity between the fields includes that jump, and may not be reversible.", "In r²SCAN+rVV10, PBEsol and the LDA the cell is polar, so its permittivity may be a frozen ferroelectric's, and far from that at room temperature."]}, "run_times": ["a search with the learned potential PET-MAD (40 atoms): 210 s on 16 vCPUs (AMD EPYC).", "PBEsol relaxation in VASP, 4 runs (40 atoms): 176 to 820 s each on 32 vCPUs (AMD EPYC, Intel Xeon).", "PBEsol forces on displaced atoms in VASP, 8 runs (40 atoms): 1,254 to 1,666 s each on 32 vCPUs (AMD EPYC, Intel Xeon).", "r²SCAN+rVV10 relaxation in VASP (40 atoms): 1,102 s on 32 vCPUs (AMD EPYC).", "PBEsol permittivity and Born charges by perturbation theory in VASP, 2 runs (40 atoms): 1,415 to 2,715 s each on 32 vCPUs (AMD EPYC).", "r²SCAN+rVV10 forces on displaced atoms in VASP, 8 runs (40 atoms): 761 to 2,368 s each on 32 vCPUs (AMD EPYC, Intel Xeon).", "r²SCAN+rVV10 relaxation under constant forces in VASP, 4 runs (40 atoms): 963 to 1,819 s each on 32 vCPUs (AMD EPYC, Intel Xeon).", "r²SCAN+rVV10 levels on a fine mesh in VASP (40 atoms): 611 s on 32 vCPUs (Intel Xeon).", "PBEsol relaxation under constant forces in VASP (40 atoms): 1,215 s on 32 vCPUs (Intel Xeon).", "PBEsol levels on a fine mesh in VASP, 2 runs (40 atoms): 452 to 655 s each on 32 vCPUs (AMD EPYC).", "LDA relaxation in VASP (40 atoms): 672 s on 32 vCPUs (AMD EPYC).", "LDA forces on displaced atoms in VASP, 3 runs (40 atoms): 482 to 1,837 s each on 32 vCPUs (AMD EPYC).", "LDA permittivity and Born charges by perturbation theory in VASP (40 atoms): 1,700 s on 32 vCPUs (AMD EPYC).", "LDA relaxation under constant forces in VASP (40 atoms): 749 s on 32 vCPUs (AMD EPYC).", "LDA levels on a fine mesh in VASP (40 atoms): 641 s on 32 vCPUs (Intel Xeon).", "HSE06 single point in VASP (40 atoms): 1,475 s on 32 vCPUs (AMD EPYC).", "dielectric-dependent hybrid single point in VASP (40 atoms): 1,224 s on 32 vCPUs (AMD EPYC)."]}